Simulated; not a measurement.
{"formula": "C7H14Br2O3", "space_group": "Pmn2_1", "property": "electric field gradients and quadrupole couplings", "method": {"name": "r²SCAN+rVV10", "program": "dft", "known_error": "In our tests on 74 crystals, 83 quadrupole couplings of various elements lay typically 10% from the measured ones, and within 25% four times in five, though small ones can be far off."}, "notes": ["The gradients are for atoms at rest. Vzz is the tensor's principal value of largest size. A coupling is the size of eQVzz/h, for the isotope's tabulated quadrupole moment Q (Stone, IAEA, INDC(NDS)-0833, 2021). A site's number counts its element's sites in the structure's order.", "Our tests had no ²H. Where water or a CH₃, NH₃ or NH₄ group turns, a measured coupling is an average, and can be far smaller.", "The remaining notes are on the crystal's structure and ground state.", "In a crystal of molecules, the gap in r²SCAN+rVV10 was typically 35 to 45% narrower than by G₀W₀ in our tests."], "caution": "Some of these results are doubtful; see the notes after them.", "values": {"sites": {"C1": {"Vzz_1e21_V_per_m2": -4.77, "asymmetry": 0.77}, "C2": {"Vzz_1e21_V_per_m2": -3.81, "asymmetry": 0.75}, "C3": {"Vzz_1e21_V_per_m2": 0.6, "asymmetry": 0.01}, "C4": {"Vzz_1e21_V_per_m2": -4.04, "asymmetry": 0.74}, "C5": {"Vzz_1e21_V_per_m2": 0.82, "asymmetry": 0.28}, "H1": {"Vzz_1e21_V_per_m2": 2.81, "asymmetry": 0.04, "isotope": "2H", "quadrupole_coupling_size_MHz": 0.194, "highest_NQR_line_MHz": 0.148}, "H2": {"Vzz_1e21_V_per_m2": 2.56, "asymmetry": 0.05, "isotope": "2H", "quadrupole_coupling_size_MHz": 0.177, "highest_NQR_line_MHz": 0.135}, "H3": {"Vzz_1e21_V_per_m2": 2.44, "asymmetry": 0.0, "isotope": "2H", "quadrupole_coupling_size_MHz": 0.168, "highest_NQR_line_MHz": 0.126}, "H4": {"Vzz_1e21_V_per_m2": 2.82, "asymmetry": 0.03, "isotope": "2H", "quadrupole_coupling_size_MHz": 0.195, "highest_NQR_line_MHz": 0.148}, "H5": {"Vzz_1e21_V_per_m2": 2.78, "asymmetry": 0.04, "isotope": "2H", "quadrupole_coupling_size_MHz": 0.192, "highest_NQR_line_MHz": 0.146}, "H6": {"Vzz_1e21_V_per_m2": 2.45, "asymmetry": 0.01, "isotope": "2H", "quadrupole_coupling_size_MHz": 0.169, "highest_NQR_line_MHz": 0.127}, "H7": {"Vzz_1e21_V_per_m2": 2.83, "asymmetry": 0.04, "isotope": "2H", "quadrupole_coupling_size_MHz": 0.196, "highest_NQR_line_MHz": 0.149}, "H8": {"Vzz_1e21_V_per_m2": 2.81, "asymmetry": 0.03, "isotope": "2H", "quadrupole_coupling_size_MHz": 0.194, "highest_NQR_line_MHz": 0.147}, "H9": {"Vzz_1e21_V_per_m2": 2.75, "asymmetry": 0.03, "isotope": "2H", "quadrupole_coupling_size_MHz": 0.19, "highest_NQR_line_MHz": 0.144}, "O1": {"Vzz_1e21_V_per_m2": -17.1, "asymmetry": 0.85, "isotope": "17O", "quadrupole_coupling_size_MHz": 10.6, "highest_NQR_line_MHz": 2.87}, "O2": {"Vzz_1e21_V_per_m2": -17.1, "asymmetry": 0.87, "isotope": "17O", "quadrupole_coupling_size_MHz": 10.6, "highest_NQR_line_MHz": 2.87}, "Br": {"Vzz_1e21_V_per_m2": 75.0, "asymmetry": 0.09, "Vzz_axis": "towards a neighbouring C", "isotope": "79Br", "quadrupole_coupling_size_MHz": 560, "highest_NQR_line_MHz": 280}}}, "structure": {"cell": {"a": 11.756, "b": 10.492, "c": 4.285}, "sites": [["C", "2a", 0, 0.0495, 0], ["C", "2a", 0, 0.5922, 0.3456], ["C", "2a", 0, 0.7276, 0.2339], ["C", "4b", 0.099, 0.4016, 0.3442], ["C", "4b", 0.2036, 0.3351, 0.2291], ["H", "2a", 0, -0.0192, 0.1881], ["H", "2a", 0, 0.1478, 0.0791], ["H", "2a", 0, 0.5859, 0.6026], ["H", "2a", 0, 0.7312, -0.0206], ["H", "4b", 0.0757, 0.7762, 0.3211], ["H", "4b", 0.0946, 0.4042, 0.601], ["H", "4b", 0.2066, 0.3354, -0.0253], ["H", "4b", 0.2041, 0.2368, 0.3123], ["H", "4b", 0.2213, 0.6162, 0.8193], ["O", "2a", 0, 0.3378, 0.234], ["O", "4b", 0.0984, 0.5291, 0.2339], ["Br", "4b", 0.1369, 0.0218, 0.7568]], "relaxed_in": "r²SCAN+rVV10", "starting_structure": "a measured one from the Crystallography Open Database"}, "ground_state": {"method": "r²SCAN+rVV10", "program": "dft", "energy_above_hull_meV_per_atom": 183, "magnetic_order": "none"}, "notes_on_the_results": {"notes": ["Among the atoms of Br, Vzz lies along 4 different directions.", "By Löwdin's projections, Br's p orbital along the axis of Vzz holds 1.20 electrons, and the two across it 1.95 each on average. These counts move charge from anions to cations, so they compare only between sites with like neighbours, and to about 0.03 electron. In our tests such counts followed large changes of a gradient, but not always those of about 10%.", "Where the asymmetry is near 1, Vzz's sign and axis say little.", "The remaining notes are on the crystal's structure and ground state.", "Its volume ends 8% smaller than in the measured structure from which it began. The calculation leaves out thermal and zero-point expansion."]}, "run_times": {"this_property": ["r²SCAN+rVV10 single point with electric field gradients (52 atoms, 84 k-points): 26 s on 16 vCPUs (AMD EPYC).", "r²SCAN+rVV10 single point (52 atoms, 84 k-points): 38 s on 16 vCPUs (AMD EPYC).", "Together these used 17 vCPU-minutes."]}}